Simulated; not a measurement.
{"formula": "Cs2SO4", "space_group": "Pnma", "property": "point defect", "of": {"defect": "F on O's site", "site": ["O", "4c", 0.4376, 0.25, 0.5881]}, "method": {"name": "DD-RSH-CAM supercell at one k-point, with the atoms held where r²SCAN left them after a search in PBEsol, and corrected for its size", "program": "VASP 6.6.1, with our DFT code for the band gap and the permittivities, and pydefect 0.10.1 for the correction", "known_error": "Seventeen donors' levels were 0.19 eV from measured ones on average, but the six deeper than 0.1 eV were 0.4 off and the worst 1.7."}, "notes": ["VASP then ran DD-RSH-CAM on four of the defect's structures and on the perfect cell, with the atoms held. Those are the states that were stable in r²SCAN or might become so, and the hybrid hasn't tested any other charge. The valence-band top is the perfect cell's highest level, moved by r²SCAN's step from its k-point to the true top, and the gap of 9.9 eV is DD-RSH-CAM's by our DFT code. DD-RSH-CAM's share of exact exchange falls from 100% at short range to 40% at long range, which is the inverse of the crystal's electronic permittivity, and is half way between at 0.4 Å.", "Only the nearest neighbours are listed, so longer bonds may be left out.", "In our tests on nine oxides of Zn, Cd or main-group metals, DD-RSH-CAM's gap was always wider than the measured one, by 0.7 eV on average. So this gap may be too wide, and levels may lie nearer one edge or both than is given.", "The remaining notes are on the crystal's structure and ground state.", "The gap in r²SCAN is typically 20 to 30% too narrow, by our tests."], "caution": "Some of these results are doubtful; see the notes after them.", "values": {"host_band_gap_eV": 9.92, "stable_charges": [1, -1], "transition_levels": [{"charges": "+1/-1", "above_valence_band_eV": 5.84, "below_conduction_band_eV": 4.08}]}, "structure": {"cell": {"a": 8.279, "b": 6.259, "c": 10.962}, "sites": [["Cs", "4c", 0.0121, 0.25, 0.1982], ["Cs", "4c", 0.3264, 0.25, 0.9086], ["S", "4c", 0.2587, 0.25, 0.5828], ["O", "4c", 0.2026, 0.25, 0.4536], ["O", "4c", 0.4376, 0.25, 0.5881], ["O", "8d", 0.1949, 0.056, 0.6448]], "relaxed_in": "r²SCAN", "starting_structure": "a measured one from the Crystallography Open Database"}, "ground_state": {"method": "r²SCAN", "program": "our DFT code", "energy_above_hull_meV_per_atom": 0, "magnetic_order": "none"}, "notes_on_the_results": {"notes": ["Charges from +1 to −1 were calculated, in a supercell of 56 atoms whose images lie 10.4 Å apart. There, at one mean-value k-point, away from Γ, VASP relaxed 13 defect structures with PBEsol, and then, with r²SCAN, the best at each charge that the defect held. A relaxation stops, often at its first step in the second functional, once it is predicted to gain under 4 meV more in the first or 8 meV in the second, and that gain is counted. One that runs out of steps may have up to 50 meV left. The size correction (after Kumagai and Oba) uses a static permittivity of 6.4 to 7.0 by axis. Of three sites it is on the one that is lowest at a charge of +1, by 0.07 and 0.08 eV in PBEsol. Its other charges were started only there, and on another site its levels may differ.", "As the Fermi level rises through the gap, the defect's charge goes from +1 to −1. (+1/−1) lies 5.84 eV above the valence-band top and 4.08 eV below the conduction-band bottom. It takes more than one electron at once (negative U), and there the charge 0 lies 0.56 eV higher.", "Counting from the valence-band top, the study from r²SCAN's energies, in HSE06's gap of 7.0 eV, has (+1/0) unsettled at 2.99 eV; (0/−1) at 3.93 eV. That puts (0/−1) 3.08 eV below HSE06's conduction-band bottom. That study's energy at a charge of 0 isn't plain r²SCAN's, whose self-interaction tends to spread a carrier. The trapped hole's energy is taken from its orbital, as calculated in the same structure without that carrier.", "At a charge of +1, it has 1 S at 1.63 Å, where O had 1 S at 1.48 Å. At a charge of −1, it has 3 Cs at 2.65 to 2.74 Å, 2 S at 2.84 to 3.22 Å and 3 O at 2.96 to 3.23 Å, where O had 1 S at 1.48 Å, and lies 1.4 Å off the site.", "At a charge of −1, DD-RSH-CAM leaves a force of 2.5 eV/Å, net of any in the perfect cell, on an atom, so that state might gain up to some tenths of an eV by relaxing. With self-interaction taken out, the study in r²SCAN traps a hole 3.93 eV from the valence-band top, at a charge of 0. Methods can differ by half an eV or more on such a carrier, even on one structure.", "The remaining notes are on the crystal's structure and ground state.", "Learned potentials relaxed some other structures of this formula and put them higher, and DFT didn't calculate them, so one may still be lower."]}, "run_times": {"this_property": ["Our DFT code, r²SCAN DFPT permittivity and Born charges with their ground state (28 atoms, 24 k-points, further k-points of its own for the field's response): 20 s on 16 vCPUs (AMD EPYC).", "Our DFT code, RPA@r²SCAN dielectric matrix at one q-point with its ground state (28 atoms, 2 k-points, 2,369 empty bands, 100 eV screening cutoff): 3.2 min on 16 vCPUs (Intel Xeon).", "Our DFT code, DD-RSH-CAM single point (28 atoms, 12 k-points): 1.8 min on 16 vCPUs (Intel Xeon).", "Our DFT code, DD-RSH-CAM's screened stand-in single point with band energies (28 atoms, 12 k-points, bands at 1 k-point): 3.2 min on 16 vCPUs (Intel Xeon).", "Our DFT code, r²SCAN single point (28 atoms, 24 k-points): 21 s on 4 vCPUs (Intel Xeon).", "Our DFT code, HSE06 single point with band energies (28 atoms, 12 k-points, bands at 1 k-point): 99 s on 16 vCPUs (Intel Xeon).", "Our DFT code, r²SCAN single point with band energies (28 atoms, 54 k-points, bands at 4 k-points): 9 s on 16 vCPUs (AMD EPYC).", "Our DFT code, r²SCAN DFPT Γ-point phonons, permittivity and Born charges with their ground state (28 atoms, 24 k-points, further k-points of its own for the field's response): 76 s on 16 vCPUs (AMD EPYC).", "pydefect, finite-size charge corrections, 19 runs: 2 to 3 s each on 4 vCPUs, summing to 49 s.", "Its runs, timed or not, include those on the perfect crystal, and the semilocal search for the defect's structures."]}}